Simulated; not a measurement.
{"formula": "Na2MgZr2Se6", "space_group": "C2/m", "property": "refractive index and optical absorption", "method": {"name": "r²SCAN+rVV10 by independent particles, moved to HSE06's gap, without excitons, local fields, phonons or spin–orbit coupling", "program": "dft", "known_error": "In our tests on 54 crystals with direct gaps over 1.2 eV, it missed the refractive index measured below the gap by 3% on average, while Abbe numbers were about a quarter too high, and absorption near the edge was often only half the measured."}, "notes": ["The onsets share the error of HSE06's gap. In our tests on 150 semiconductors to which it gave 1 to 4 eV, HSE06 missed the measured gap by 0.3 eV on average, and was up to about 1 eV too narrow in ionic ones.", "Coordinates of k are in the reciprocal axes of the conventional cell.", "The remaining notes are on the crystal's structure and ground state.", "The gap in r²SCAN+rVV10 is typically 20 to 30% too narrow, by our tests."], "values": {"refractive_index_at_long_wavelengths": 2.68, "electronic_permittivity": 7.18, "refractive_index_at_589_nm": 3.17, "refractive_index_at_589_nm_by_polarisation": {"perpendicular to the ab plane": 2.73, "along a": 3.36, "along b": 3.37}, "birefringence_at_long_wavelengths": 0.319, "birefringence_at_589_nm": 0.646, "abbe_number": null, "onset_of_direct_absorption_at_1_per_μm_eV": 2.39, "onset_above_band_gap_eV": 0.67, "onset_of_direct_absorption_at_10_per_μm_eV": 2.51, "direct_absorption_at_589_nm_per_μm": 0, "efficiency_of_an_ideal_solar_cell_0.5_μm_thick_by_direct_absorption_percent": 10.0}, "structure": {"cell": {"a": 6.685, "b": 11.645, "c": 7.262, "beta": 107.81}, "sites": [["Na", "4g", 0, 0.1649, 0], ["Mg", "2c", 0, 0, 0.5], ["Zr", "4h", 0, 0.3332, 0.5], ["Se", "4i", 0.2658, 0, 0.2785], ["Se", "8j", 0.2432, 0.1691, 0.722]], "relaxed_in": "r²SCAN+rVV10", "starting_structure": "a calculated one from the Alexandria database"}, "ground_state": {"method": "r²SCAN+rVV10", "program": "dft", "energy_above_hull_meV_per_atom": 3, "magnetic_order": "none"}, "notes_on_the_results": {"notes": ["Every transition is moved up by 0.45 eV, which makes the least direct gap 2.20 eV, as in HSE06. The band gap in HSE06 is 1.72 eV, and without phonons nothing is absorbed between the two.", "The transition across r²SCAN+rVV10's least direct gap, at the zone-boundary point k = (0, 1, 0), is forbidden or nearly so: its Kane energy 2|p|²/m is under 0.01 eV. The first transition at that point whose mean Kane energy is 1 eV or more lies 0.50 eV higher.", "Some polarisation reaches 1 per μm at 2.37 eV, and at 2.48 eV all of them do, a spread of 0.11 eV. The first polarisation lies along b and the last perpendicular to the ab plane, 90° apart.", "Up to 9 eV, the mean ε₂, smoothed by 0.1 eV, has peaks of 10 at 2.8 eV, 8.7 at 5.6 eV and 5.7 at 8.4 eV.", "The mean index rises by 1.1415 from 656 to 486 nm, for an Abbe number of 1.9, which doesn't count, since the crystal absorbs at or near those wavelengths.", "Sunlight (AM1.5G) offers 22.0 mA/cm² above the band gap of 1.72 eV, of which a film 500 nm thick on a mirror, with no reflection at its front, absorbs 7.8 by direct transitions. With only the radiative loss of a perfect absorber with that gap, a film's efficiency would be 10.0%. With so indirect a gap a real film also absorbs with a phonon's help, as silicon does, and could be far more efficient.", "Spin–orbit coupling, which is left out, narrows the band gap by 0.16 eV, but hardly changes the least direct one."]}, "run_times": {"this_property": ["HSE06 single point (11 atoms, 4×4×4 k-mesh): 15 s on 16 vCPUs (AMD EPYC).", "r²SCAN+rVV10 single point with independent-particle optics (11 atoms, 80 k-points, 134 bands, k·p interpolation between the k-points): 3.1 min on 4 vCPUs (Intel Xeon).", "r²SCAN+rVV10 single point with independent-particle optics (11 atoms, 80 k-points, 1 k-point for the optics, 30 empty bands): 55 s on 4 vCPUs (Intel Xeon).", "Together these used 20 vCPU-minutes."]}}